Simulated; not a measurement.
{"formula": "Ca6Rh2Sn", "space_group": "Immm", "property": "magnetic ground state among collinear orders", "method": {"name": "r²SCAN", "program": "dft", "known_error": "On metals with no moment on V to Ni or in an f shell in our tests, it told rightly whether a magnet has a net moment or is an antiferromagnet in 4 of 7, gave moments to 7 of 18 that have no magnetic order, and made weak magnets' moments several times too large. Its competing phases and elements may have used any of our builds. Put on one zero, their energies agreed within 0.13 meV per atom in nine of ten, but about one magnetic run in fifty ended in another state."}, "notes": ["The moments are spins alone, and a site's is that within a sphere whose radius is about 0.4 of its atom's shortest bond.", "A label such as Ca2 counts that element's sites, in the structure's order.", "The values with spin–orbit coupling rest on a further run, with no atom moved and the spins started along c. All the others leave it out.", "r²SCAN can give a metal moments that are too large, or that the real one lacks, and can choose the wrong order."], "caution": "Some of these results are doubtful; see the notes after them.", "structure": {"cell": {"a": 9.616, "b": 9.734, "c": 10.724}, "sites": [["Ca", "8l", 0, 0.1866, 0.1694], ["Ca", "8m", 0.2959, 0, 0.2397], ["Ca", "8n", 0.3183, 0.2885, 0], ["Rh", "4e", 0.1479, 0, 0], ["Rh", "4i", 0, 0, 0.3797], ["Sn", "2b", 0, 0.5, 0.5], ["Sn", "2d", 0.5, 0, 0.5]], "relaxed_in": "r²SCAN", "starting_structure": "a calculated one from the Alexandria database"}, "values": {"magnetic_order": "ferromagnetic", "kind_of_order_is_decided_in_this_method": true, "net_moment_μB_per_formula_unit": 1.29, "magnetisation_T": 0.06, "site_moments_μB": {"Ca2": 0.04, "Rh1": 0.16, "Rh2": 0.27, "Sn2": 0.03}, "spin_polarisation_at_fermi_level_percent": -49, "with_spin_orbit": {"sizes_of_spin_moments_μB": {"Rh": {"from": 0.1, "to": 0.28}}, "net_spin_moment_μB_per_formula_unit": 1.2}, "without_it_on_the_same_k_points": {"sizes_of_spin_moments_μB": {"Rh": {"from": 0.1, "to": 0.28}}, "net_spin_moment_μB_per_formula_unit": 1.2}, "list_of_orders": [{"order": "parallel spins", "energy_meV_per_magnetic_atom": 0}, {"order": "spins opposed in half of the Rh2–Rh2 pairs at 7.39 Å (0.2 μB on only half of the Rh)", "energy_meV_per_magnetic_atom": 29}, {"order": "no moments", "energy_meV_per_magnetic_atom": 51}]}, "ground_state": {"method": "r²SCAN", "program": "dft", "energy_above_hull_meV_per_atom": 31}, "notes_on_the_results": {"notes": ["By their coarse meshes of k-points, the list's energies can be several meV off.", "The polarisation is averaged over about 0.1 eV, and is negative since it favours the minority spin.", "This is the lowest state found from 20 collinear starts. The list's distances and energies, per Rh, are from rougher runs with fewer k-points, on the structure relaxed from parallel spins. With the two compared states relaxed and with the full k-points, the best other state lies 24 meV per Rh higher."]}}